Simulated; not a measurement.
{"material": "amorphous Hf₈₄Al₁₀La₆ oxide", "family": "amorphous high-κ oxides", "design": {"base": "Hf", "second": "La", "second_percent": 6, "third": "Al", "third_percent": 10, "fourth": null, "fourth_percent": 0, "nitrogen": 0}, "nominal_atomic_percent": {"Al": 3.42, "Hf": 28.77, "La": 2.05, "O": 65.75}, "method": "One cell of this glass, which learned potentials quenched from the melt and DFT then relaxed. One cell's values scatter about the glass's. Springs kept the hot anions from pairing. So fast a quench leaves more disorder than a real glass has, and the composition may really crystallise or unmix. VASP then calculated the cells in r²SCAN+rVV10 at one k-point, without spin. A cell counts as relaxed if no force is over 0.15 eV/Å. A learned potential proposes how the ions follow a strain or a field, and directions in which it slides are pinned. That can leave one cell's modulus a fifth too high. The moduli are Voigt's averages, an upper bound. Neighbours are counted within 1.32 times the cation's usual distance to its three nearest anions, and their means are over the cations. The mean bond length averages each kind of bond's median. The formation energy is from the elements' crystals and molecules, whose runs had their own cutoff and k-meshes, with no correction. The electrons' responses are plain r²SCAN's. The spectrum is of independent electrons on a finer mesh, with the empty bands raised by HSE06's shift. Tauc's line is fitted where α is 30,000 to 200,000 per cm, and no gap is given where it ends well below the cells' lowest transitions. The index is at 633 nm, from ε∞ in a finite field, with that spectrum's dispersion.", "check_against_measurements": {"summary": "Against measurements on dense films and bulk glasses of oxides and oxynitrides, this method's mean error, and its root-mean-square error in a change, were: density 1% low and 5% (45 cases); Young's modulus 18% low and 21% (29 cases); index 1% high and 3% (34 cases); dielectric constant κ 3% low and 37% (76 cases); Tauc gap 13% low and 23% (31 cases, and 1 with no value). Over amorphous materials of all sorts, they were 1% high and 2% for 50 bond lengths, and 1% high and 13% for 53 coordination numbers. No formation energy or thermal conductivity was compared.", "properties": {"density": {"bar": "met", "least_change_taken_as_resolved": "12%"}, "Young's modulus": {"bar": "missed, with an error in a change of 21% (23% among films), against a bar of 11% and 64% for predicting no change", "least_change_taken_as_resolved": "26%"}, "refractive index": {"bar": "missed, with an error in a change of 4.1% among films, against a bar of 3.5% and 19% for predicting no change", "least_change_taken_as_resolved": "7%"}, "dielectric constant κ": {"bar": "missed, with an error in a change of 37% (45% among films), against a bar of 15% and 90% for predicting no change", "least_change_taken_as_resolved": "57%"}, "Tauc gap": {"bar": "missed, with an error in a change of 23%, against a bar of 9% and 39% for predicting no change", "least_change_taken_as_resolved": "26%"}, "mean bond length": {"bar": "missed, with an error in a change of 2.7% among films, against a bar of 2% and 22% for predicting no change", "least_change_taken_as_resolved": "4%"}, "mean coordination number": {"bar": "missed, with an error in a change of 13% (15% among films), against a bar of 10% and 69% for predicting no change", "least_change_taken_as_resolved": "17%"}}}, "atoms_in_the_cell": {"Al": 3, "Hf": 29, "La": 3, "O": 67}, "density_g_per_cm3": 8.593, "youngs_modulus_gpa": 167.052, "mean_coordination": 6.257, "mean_bond_length_angstrom": 2.128, "formation_energy_ev_per_atom": -3.709, "bulk_modulus_gpa": 139.991, "shear_modulus_gpa": 64.196, "failures": [], "structure_from_the_learned_potential": {"cubic_cell_side_angstrom": 10.965, "positions_angstrom": {"Al": [[4.571, 3.57, 8.134], [5.857, 9.737, 7.424], [2.363, 2.752, 9.936]], "Hf": [[1.505, 6.584, 1.544], [5.493, 10.415, 1.083], [3.476, 8.69, 9.858], [4.009, 5.543, 3.296], [3.031, 10.959, 7.399], [4.383, 5.662, 10.873], [8.855, 1.573, 1.22], [6.998, 1.536, 9.18], [6.946, 2.206, 5.95], [10.581, 3.728, 10.623], [2.124, 8.678, 4.497], [10.056, 6.957, 10.433], [10.353, 9.693, 1.98], [0.33, 5.503, 4.826], [7.288, 4.439, 0.727], [1.453, 5.123, 8.084], [3.395, 3.257, 5.454], [1.156, 3.516, 2.473], [4.373, 6.559, 6.947], [2.474, 0.05, 2.176], [5.225, 9.045, 4.721], [7.745, 10.784, 3.728], [7.448, 4.962, 8.487], [7.066, 7.626, 2.081], [7.912, 7.416, 5.681], [8.854, 4.325, 3.551], [7.945, 9.4, 10.141], [8.643, 10.461, 7.05], [5.654, 2.354, 2.537]], "La": [[0.141, 0.083, 9.63], [0.398, 8.334, 7.4], [0.242, 1.055, 5.079]], "O": [[10.623, 10.925, 7.175], [0.921, 10.698, 0.951], [4.522, 9.898, 8.598], [7.031, 0.702, 1.888], [7.349, 9.147, 8.246], [9.335, 8.686, 6.245], [4.291, 1.066, 1.793], [5.563, 5.02, 7.785], [6.092, 9.539, 2.88], [2.853, 7.096, 0.125], [9.158, 10.514, 0.541], [7.999, 5.703, 2.149], [0.891, 3.455, 9.111], [0.066, 7.969, 1.076], [2.626, 7.101, 3.142], [6.251, 8.667, 0.441], [10.058, 3.345, 1.661], [3.742, 7.854, 5.343], [0.425, 4.628, 6.566], [6.533, 7.32, 4.107], [2.46, 1.566, 6.062], [10.58, 3.401, 4.183], [2.802, 4.891, 1.721], [2.47, 6.805, 7.553], [7.684, 2.657, 10.783], [2.468, 1.248, 9.011], [1.976, 9.514, 8.821], [4.65, 10.374, 6.176], [9.921, 8.758, 9.461], [3.464, 4.189, 9.751], [6.499, 10.955, 10.393], [8.952, 4.997, 10.144], [5.229, 2.326, 9.141], [3.085, 4.107, 7.267], [5.074, 2.726, 6.485], [7.649, 3.07, 2.369], [0.751, 7.389, 5.203], [2.104, 4.389, 4.237], [5.419, 3.858, 1.129], [5.84, 7.965, 6.618], [5.22, 6.41, 1.828], [6.283, 1.265, 4.253], [8.086, 6.3, 7.305], [0.866, 9.954, 3.421], [7.698, 3.07, 7.838], [7.654, 3.743, 4.967], [8.623, 8.957, 2.89], [3.526, 9.859, 3.524], [9.555, 0.558, 2.937], [0.448, 5.516, 0.156], [1.884, 9.87, 6.121], [6.36, 5.433, 10.225], [8.709, 0.203, 8.988], [10.064, 1.831, 10.578], [0.263, 5.466, 2.765], [1.731, 1.689, 3.152], [6.744, 0.526, 7.335], [8.369, 7.624, 0.291], [3.591, 9.853, 0.572], [4.471, 3.454, 3.666], [9.247, 6.013, 4.718], [8.647, 0.853, 5.447], [4.51, 7.037, 9.257], [7.175, 9.634, 5.363], [1.521, 2.837, 0.545], [4.316, 5.367, 5.3], [10.963, 6.4, 8.698]]}}, "structure_relaxed_by_dft": {"cubic_cell_side_angstrom": 10.924, "positions_angstrom": {"Al": [[4.533, 3.515, 8.089], [5.84, 9.702, 7.376], [2.346, 2.727, 9.911]], "Hf": [[1.475, 6.553, 1.485], [5.461, 10.404, 1.09], [3.52, 8.66, 9.847], [3.926, 5.716, 3.476], [3.029, 10.904, 7.396], [4.362, 5.591, 10.906], [8.829, 1.558, 1.231], [6.975, 1.525, 9.134], [6.949, 2.205, 5.918], [10.515, 3.695, 10.571], [2.111, 8.656, 4.476], [9.988, 6.934, 10.388], [10.312, 9.653, 1.997], [0.33, 5.497, 4.831], [7.285, 4.428, 0.688], [1.472, 5.076, 8.06], [3.424, 3.214, 5.397], [1.201, 3.542, 2.468], [4.392, 6.516, 6.961], [2.474, 0.072, 2.182], [5.203, 9.001, 4.672], [7.71, 10.753, 3.714], [7.404, 4.947, 8.451], [7.003, 7.59, 2.055], [7.901, 7.389, 5.626], [8.864, 4.326, 3.488], [7.891, 9.367, 10.101], [8.631, 10.41, 7.02], [5.624, 2.401, 2.524]], "La": [[0.141, 0.054, 9.606], [0.412, 8.281, 7.382], [0.244, 1.094, 5.071]], "O": [[10.615, 10.872, 7.148], [0.899, 10.681, 0.983], [4.537, 9.885, 8.582], [7.006, 0.715, 1.877], [7.325, 9.104, 8.199], [9.318, 8.652, 6.211], [4.275, 1.092, 1.797], [5.526, 4.961, 7.78], [6.073, 9.509, 2.855], [2.863, 7.062, 0.114], [9.11, 10.449, 0.555], [7.967, 5.697, 2.124], [0.871, 3.404, 9.077], [0.039, 7.95, 1.043], [2.497, 7.189, 3.05], [6.151, 8.632, 0.407], [10.013, 3.345, 1.657], [3.809, 7.592, 5.056], [0.362, 4.629, 6.577], [6.512, 7.29, 4.086], [2.45, 1.52, 6.046], [10.587, 3.397, 4.172], [2.801, 4.918, 1.77], [2.449, 6.737, 7.398], [7.695, 2.648, 10.712], [2.448, 1.221, 8.998], [1.998, 9.441, 8.829], [4.614, 10.297, 6.138], [9.856, 8.721, 9.405], [3.413, 4.183, 9.714], [6.476, 0.002, 10.363], [8.895, 4.987, 10.083], [5.191, 2.3, 9.125], [3.037, 4.001, 7.235], [5.063, 2.672, 6.463], [7.619, 3.08, 2.334], [0.733, 7.387, 5.182], [2.137, 4.496, 4.274], [5.398, 3.857, 1.061], [5.776, 7.955, 6.583], [5.163, 6.406, 1.891], [6.248, 1.275, 4.229], [8.03, 6.281, 7.261], [0.869, 9.943, 3.44], [7.676, 3.055, 7.802], [7.662, 3.721, 4.91], [8.584, 8.92, 2.897], [3.529, 9.855, 3.537], [9.528, 0.563, 2.94], [0.411, 5.469, 0.148], [1.946, 9.74, 6.15], [6.321, 5.458, 10.195], [8.675, 0.209, 8.954], [10.048, 1.788, 10.571], [0.237, 5.446, 2.76], [1.794, 1.737, 3.188], [6.719, 0.513, 7.291], [8.292, 7.598, 0.286], [3.552, 9.839, 0.61], [4.444, 3.513, 3.613], [9.207, 6.01, 4.681], [8.618, 0.854, 5.431], [4.466, 6.99, 9.161], [7.151, 9.59, 5.342], [1.517, 2.839, 0.559], [4.4, 5.219, 5.383], [0.054, 6.377, 8.706]]}}, "run_times": ["melt and quench on the learned potential PET-MAD-S 1.6 (with VASP's single points, to correct its pressure), 6 runs (97 to 102 atoms): 3,452 to 8,901 s each on 4 vCPUs (AMD EPYC, Intel Xeon).", "r²SCAN+rVV10 relaxation in VASP, 6 runs (97 to 102 atoms): 358 to 1,126 s each on 16 vCPUs (AMD EPYC).", "r²SCAN response to a field in VASP, 4 runs (97 to 102 atoms): 2,144 to 2,527 s each on 16 vCPUs (AMD EPYC).", "r²SCAN+rVV10 force constants in VASP, 4 runs (97 to 102 atoms): 527 to 1,769 s each on 16 vCPUs (AMD EPYC).", "r²SCAN+rVV10 elastic constants in VASP, 6 runs (97 to 102 atoms): 1,004 to 2,261 s each on 16 vCPUs (AMD EPYC).", "HSE06 levels in VASP, 4 runs (97 to 102 atoms): 323 to 459 s each on 16 vCPUs (AMD EPYC).", "r²SCAN optical spectrum in VASP, 4 runs (97 to 102 atoms): 756 to 1,018 s each on 16 vCPUs (AMD EPYC)."]}